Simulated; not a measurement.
{"formula": "BaVO3", "space_group": "C222_1", "property": "orbital make-up of the electronic states", "method": {"name": "r²SCAN+U (U = 1 eV on V), with Löwdin's projections of the states", "program": "our DFT code", "known_error": "In our tests on eleven compounds of Cr to Ni, VASP's U, which acts on other orbitals than our DFT code's, gave the d states 1 to 9 points more of the valence edge, in one made the lowest empty state another band's, and moved the d states' centre up by up to 0.4 eV and the anion's p down by up to 0.6 in the five where those were compared, while another choice of orbitals often changes a share by 10 to 60% of itself."}, "notes": ["Our DFT code projects the states on free atoms' orbitals, made orthogonal by Löwdin's method, and our own script averages over energy, so counts and shares are approximate.", "A shell's centre is the mean energy of the middle 80% of its filled states, over all its element's atoms, and its marks are the means around their 10% and 90% points. Its count includes its share of the bonds, so a formally empty shell has one too.", "What a shell has below the lowest energy that is counted, as in the 2s bands of N, O and F, is left out, so its count can be short.", "Energies are from the valence-band top, and states are counted down to −12 eV, or −17 for Ba 5p. A shell may have gaps between its marks, so its centre is a mean and needn't be a level. Weight in a distant band can pull a mark far out, and the centre too.", "The U lowers the filled states of the shell that it acts on and raises the empty ones, so these figures depend on its size.", "The shares of the highest filled and the lowest empty state are means over any states that are degenerate with them. Those within 0.3 eV can differ, since a flatter band nearby can outweigh that state.", "The rest of the states lies in shells that aren't named, such as most elements' outer s, or in no orbital, as between the atoms. Most metals' empty p shells aren't projected on, so their neighbours' counts and shares take in part of that weight.", "The empty d shell of Ba is projected on for the shares, and not for the counts.", "The d shell of Ba is wide enough to take in part of the neighbours' states, so its weight in the filled states can be too high.", "These states are calculated without spin–orbit coupling, which would split Ba 5p.", "The remaining notes are on the crystal's structure and ground state.", "r²SCAN+U can choose the wrong magnetic order, or give one to a crystal that really has none.", "A U can give moments to a compound with one d electron that really has none, as it does the metal SrVO₃, and VO₂, whose ions really pair."], "caution": "The crystal's structure or ground state is in some doubt; see the notes after the results.", "values": {"filled_shells": {"Ba 5p": {"electrons_per_atom": 5.9, "centre_eV": -11.79, "lower_mark_eV": -12.1, "upper_mark_eV": -10.2}, "V 3d": {"electrons_per_atom": 3.0, "centre_eV": -3.79, "lower_mark_eV": -5.6, "upper_mark_eV": -0.4}, "O 2p": {"electrons_per_atom": 5.0, "centre_eV": -3.67, "lower_mark_eV": -5.5, "upper_mark_eV": -2.0}}, "shares_within_0.3_eV_of_the_valence_band_top_percent": {"V 3d": 67, "O 2p": 29, "Ba 5d": 2, "the rest": 2}, "shares_within_0.3_eV_of_the_conduction_band_bottom_percent": {"V 3d": 73, "O 2p": 23, "Ba 5d": 2, "the rest": 2}, "shares_of_the_highest_filled_state_percent": {"V 3d": 66, "O 2p": 30, "Ba 5d": 2, "the rest": 2}, "shares_of_the_lowest_empty_state_percent": {"V 3d": 76, "O 2p": 21, "Ba 5d": 2, "the rest": 1}, "other_spins_edge_below_the_valence_band_top_eV": 1.49, "other_spins_edge_above_the_conduction_band_bottom_eV": 0.39, "top_and_bottom_have_opposite_spins": false}, "structure": {"cell": {"a": 5.722, "b": 9.78, "c": 13.829}, "sites": [["Ba", "4b", 0, 0.0028, 0.25], ["Ba", "8c", 0.0038, 0.3347, 0.4045], ["V", "4a", 0.0101, 0, 0], ["V", "8c", 0.0035, 0.3336, 0.6541], ["O", "4b", 0, 0.5197, 0.25], ["O", "8c", 0.0151, 0.1549, 0.5782], ["O", "8c", 0.2182, 0.2565, 0.7466], ["O", "8c", 0.2325, 0.4066, 0.9163], ["O", "8c", 0.243, 0.0855, 0.0793]], "relaxed_in": "r²SCAN+U (U = 1 eV on V)", "starting_structure": "a calculated one from the Alexandria database"}, "ground_state": {"method": "r²SCAN+U", "program": "our DFT code", "energy_above_hull_meV_per_atom": 42, "magnetic_order": "ferromagnetic", "kind_of_order_is_decided_in_this_method": false}, "notes_on_the_results": {"notes": ["The highest energy at which Ba 5p holds most of the states is −11.34 eV, and the next band begins 5.05 eV above that.", "The remaining notes are on the crystal's structure and ground state.", "The lowest calculated mixture of competing phases rests on the fitted energy of V, with which that metal's compounds are usually off by 0.1 eV for each of its atoms, and seldom by over 0.3. Alloys and other metal-rich compounds of V are left out in r²SCAN+U, and one of them might lower the mixture.", "The magnetic order is undecided, since the lowest states are too close to rank with confidence.", "The gap depends on the order: in r²SCAN+U and on the same k-points, another state, with opposed spins and no net moment, has a gap that is 0.32 eV wider.", "The electrons with a U may settle in several states, and this is the lowest that a search found in this cell."]}, "run_times": {"this_property": ["Our DFT code, r²SCAN+U single point with density of states, 2 runs (30 atoms, 108 k-points, 484-point k-mesh for the density of states, spin-polarised): 3.0 to 6.5 min each on 16 vCPUs.", "Of these, the runs added for the analysis of the shells (methods run: r²SCAN+U) used 1.7 vCPU-hours.", "Of these, the runs added for the analysis of the band edges (methods run: r²SCAN+U) used 49 vCPU-minutes.", "A calculation may also rest on runs that weren't added for it."]}}